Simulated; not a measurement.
{"formula": "Na2BaGeTe4", "space_group": "I-42m", "property": "refractive index and optical absorption", "method": {"name": "r²SCAN+rVV10 by independent particles, moved to HSE06's gap, without excitons, local fields, phonons or spin–orbit coupling", "program": "dft", "known_error": "In our tests on 54 crystals with direct gaps over 1.2 eV, it missed the refractive index measured below the gap by 3% on average, while Abbe numbers were about a quarter too high, and absorption near the edge was often only half the measured."}, "notes": ["Coordinates of k are in the reciprocal axes of the conventional cell."], "caution": "Some of these results are doubtful; see the notes after them.", "values": {"refractive_index_at_long_wavelengths": 2.68, "electronic_permittivity": 7.2, "refractive_index_at_589_nm": 3.13, "refractive_index_at_589_nm_by_polarisation": {"across c": 3.15, "along c": 3.11}, "birefringence_at_long_wavelengths": 0.013, "birefringence_at_589_nm": 0.042, "abbe_number": null, "onset_of_direct_absorption_at_1_per_μm_eV": 1.85, "onset_above_band_gap_eV": 1.12, "onset_of_direct_absorption_at_10_per_μm_eV": 2.47, "direct_absorption_at_589_nm_per_μm": 2.0, "efficiency_of_an_ideal_solar_cell_0.5_μm_thick_by_direct_absorption_percent": 9.2}, "structure": {"cell": {"a": 7.841, "c": 8.383}, "sites": [["Na", "4c", 0, 0.5, 0], ["Ba", "2a", 0, 0, 0], ["Ge", "2b", 0, 0, 0.5], ["Te", "8i", 0.1958, 0.1958, 0.3272]], "relaxed_in": "r²SCAN+rVV10", "starting_structure": "a calculated one, made by putting other elements into a structure from the Materials Project or the Crystallography Open Database and relaxing it with the learned potential PET-OMat"}, "ground_state": {"method": "r²SCAN+rVV10", "program": "dft", "energy_above_hull_meV_per_atom": 10, "magnetic_order": "none"}, "notes_on_the_results": {"notes": ["Every transition is moved up by 0.40 eV, which makes the least direct gap 0.72 eV, as in HSE06. That is also its band gap.", "The transition across r²SCAN+rVV10's least direct gap, at the zone-boundary point k = (0, 0, 1), is forbidden or nearly so: its Kane energy 2|p|²/m is under 0.01 eV. The first transition at that point whose mean Kane energy is 1 eV or more lies 2.69 eV higher.", "Direct absorption that is under 1 per μm, but can still matter in a thick piece, begins at the least direct gap of 0.72 eV.", "The polarisations' onsets lie close together: their spread, from where one reaches 1 per μm to where all do, is 0.04 eV.", "Up to 8 eV, the mean ε₂, smoothed by 0.1 eV, has peaks of 9.2 at 2.9 eV, 13 at 4.9 eV and 9.1 at 5.9 eV.", "Light of 589 nm lies above the direct gap, so the index there is the real part of a complex one, which we haven't tested and which can change fast with the wavelength. The mean index rises by 0.4539 from 656 to 486 nm, for an Abbe number of 4.7, which doesn't count, since the crystal absorbs at or near those wavelengths.", "Sunlight (AM1.5G) offers 59.3 mA/cm² above the band gap of 0.72 eV, of which a film 500 nm thick on a mirror, with no reflection at its front, absorbs 23.7. With only the radiative loss of a perfect absorber with that gap, a film's efficiency would be 9.2%. That is as uncertain as the absorption near the edge.", "The shift exceeds the gap that it corrects, so the strength of the absorption near the edge is uncertain. If p, d or f levels of Te form a band edge, spin–orbit coupling mixes them, which can brighten a weak or forbidden transition, though not one that parity forbids.", "The onsets share the error of HSE06's gap. In our tests on 27 semiconductors to which it gave under 1 eV, HSE06 missed the measured gap by 0.2 eV on average.", "The remaining notes are on the crystal's structure and ground state.", "In r²SCAN+rVV10, a gap as narrow as this crystal's is often half the real one, or less."]}, "run_times": {"this_property": ["HSE06 single point (8 atoms, 4×4×4 k-mesh): 14 s on 16 vCPUs (AMD EPYC).", "r²SCAN+rVV10 single point with independent-particle optics (8 atoms, 5×5×5 k-mesh, 103 bands, k·p interpolation between the k-points): 96 s on 4 vCPUs (Intel Xeon).", "r²SCAN+rVV10 single point with independent-particle optics (8 atoms, 5×5×5 k-mesh, 1 k-point for the optics, 17 empty bands): 38 s on 4 vCPUs (Intel Xeon).", "Together these used 13 vCPU-minutes."]}}